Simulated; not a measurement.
{"series": "Responses to fields and strains: GaN with 12 Ca on cation sites and 12 X on cation sites, in a cell of 48 formula units, stress-free", "what_changes": "the element X", "about": "These values are gathered from the members' own records, and the series may have further members that aren't given here. A pair of members is compared in the methods that have both. The methods disagree on it if two put it in opposite orders, each by more than any stated margin, and it's otherwise too close to tell if one is within that margin. Signs are counted likewise. A percentage is null where the mean size is within the margin. Agreement between methods doesn't show that they're right.", "quantities": [{"quantity": "the wurtzite phase's static permittivity along c", "methods_and_checks": ["DFT, for one domain at 0 K, from structures that the learned potential PET-MAD proposed. Each functional has its own relaxations. Against measurements, the static permittivity of stress-free cells in r²SCAN+rVV10 had errors of +0 to +1% (2 values) in GaN."], "members": [{"member": "Ti", "r²SCAN+rVV10": 14.19, "r²SCAN": 14.29, "PBEsol": 15.16, "LDA": 14.8, "HSE06": 13.85}, {"member": "Zr", "r²SCAN+rVV10": 15.19, "r²SCAN": 14.92, "PBEsol": 15.87, "LDA": 16.3, "HSE06": 14.43}, {"member": "Hf", "r²SCAN+rVV10": 13.76, "r²SCAN": 13.68, "PBEsol": 14.46, "LDA": 14.26, "HSE06": 13.39}, {"member": "Si", "r²SCAN+rVV10": 11.91, "r²SCAN": 12.01, "PBEsol": 12.62, "LDA": 12.21, "HSE06": 11.6}, {"member": "Ge", "r²SCAN+rVV10": 12.1, "r²SCAN": 12.21, "PBEsol": 12.91, "LDA": 12.41, "HSE06": 11.65}, {"member": "Sn", "note": "Its own record lists a doubt. In r²SCAN+rVV10 and r²SCAN the wurtzite phase's gap is under 0.6 eV, where a functional's error in the gap can weigh heavily on the responses.", "r²SCAN+rVV10": 12.98, "r²SCAN": 13.06, "HSE06": 12.15}], "agreement": {"margin": 0.05, "all methods": {"on_each_member's_sign": {"agree": 6, "disagree": 0}, "on_each_pair's_order": {"agree": 14, "disagree": 0, "too_close_to_tell": 1}}, "r²SCAN against r²SCAN+rVV10": {"on_each_member's_sign": {"agree": 6, "disagree": 0}, "on_each_pair's_order": {"agree": 15, "disagree": 0}, "mean_difference": 0.00667, "mean_absolute_difference_as_percent_of_the_mean_size": 0.9, "mean_absolute_difference_in_changes_between_members_as_percent_of_their_mean_size": 10.5}, "HSE06 against r²SCAN+rVV10": {"on_each_member's_sign": {"agree": 6, "disagree": 0}, "on_each_pair's_order": {"agree": 14, "disagree": 0, "too_close_to_tell": 1}, "mean_difference": -0.51, "mean_absolute_difference_as_percent_of_the_mean_size": 3.8, "mean_absolute_difference_in_changes_between_members_as_percent_of_their_mean_size": 16.8}, "PBEsol against r²SCAN+rVV10": {"on_each_member's_sign": {"agree": 5, "disagree": 0}, "on_each_pair's_order": {"agree": 10, "disagree": 0}, "mean_difference": 0.774, "mean_absolute_difference_as_percent_of_the_mean_size": 5.8, "mean_absolute_difference_in_changes_between_members_as_percent_of_their_mean_size": 8.0}, "LDA against r²SCAN+rVV10": {"on_each_member's_sign": {"agree": 5, "disagree": 0}, "on_each_pair's_order": {"agree": 10, "disagree": 0}, "mean_difference": 0.566, "mean_absolute_difference_as_percent_of_the_mean_size": 4.2, "mean_absolute_difference_in_changes_between_members_as_percent_of_their_mean_size": 22.2}}}, {"quantity": "the wurtzite phase's e33, in C/m²", "methods_and_checks": ["DFT, for one domain at 0 K, from structures that the learned potential PET-MAD proposed. Each functional has its own relaxations. This quantity wasn't checked against measurements in GaN."], "members": [{"member": "Ti", "r²SCAN+rVV10": 1.52, "r²SCAN": 1.42, "PBEsol": 1.53, "LDA": 1.65, "HSE06": 1.4}, {"member": "Zr", "r²SCAN+rVV10": 2.29, "r²SCAN": 2.05, "PBEsol": 2.19, "LDA": 2.63, "HSE06": 2.01}, {"member": "Hf", "r²SCAN+rVV10": 1.99, "r²SCAN": 1.82, "PBEsol": 1.91, "LDA": 2.1, "HSE06": 1.86}, {"member": "Si", "r²SCAN+rVV10": 1.26, "r²SCAN": 1.2, "PBEsol": 1.26, "LDA": 1.33, "HSE06": 1.22}, {"member": "Ge", "r²SCAN+rVV10": 1.12, "r²SCAN": 1.05, "PBEsol": 1.08, "LDA": 1.17, "HSE06": 1.05}, {"member": "Sn", "note": "Its own record lists a doubt. In r²SCAN+rVV10 and r²SCAN the wurtzite phase's gap is under 0.6 eV, where a functional's error in the gap can weigh heavily on the responses.", "r²SCAN+rVV10": 1.27, "r²SCAN": 1.19, "HSE06": 1.19}], "agreement": {"margin": 0.015, "all methods": {"on_each_member's_sign": {"agree": 6, "disagree": 0}, "on_each_pair's_order": {"agree": 14, "disagree": 0, "too_close_to_tell": 1}}, "r²SCAN against r²SCAN+rVV10": {"on_each_member's_sign": {"agree": 6, "disagree": 0}, "on_each_pair's_order": {"agree": 14, "disagree": 0, "too_close_to_tell": 1}, "mean_difference": -0.12, "mean_absolute_difference_as_percent_of_the_mean_size": 7.6, "mean_absolute_difference_in_changes_between_members_as_percent_of_their_mean_size": 14.7}, "HSE06 against r²SCAN+rVV10": {"on_each_member's_sign": {"agree": 6, "disagree": 0}, "on_each_pair's_order": {"agree": 14, "disagree": 0, "too_close_to_tell": 1}, "mean_difference": -0.12, "mean_absolute_difference_as_percent_of_the_mean_size": 7.6, "mean_absolute_difference_in_changes_between_members_as_percent_of_their_mean_size": 17.1}, "PBEsol against r²SCAN+rVV10": {"on_each_member's_sign": {"agree": 5, "disagree": 0}, "on_each_pair's_order": {"agree": 10, "disagree": 0}, "mean_difference": -0.042, "mean_absolute_difference_as_percent_of_the_mean_size": 2.8, "mean_absolute_difference_in_changes_between_members_as_percent_of_their_mean_size": 9.8}, "LDA against r²SCAN+rVV10": {"on_each_member's_sign": {"agree": 5, "disagree": 0}, "on_each_pair's_order": {"agree": 10, "disagree": 0}, "mean_difference": 0.14, "mean_absolute_difference_as_percent_of_the_mean_size": 8.6, "mean_absolute_difference_in_changes_between_members_as_percent_of_their_mean_size": 20.8}}}, {"quantity": "the wurtzite phase's d33 with its plane clamped, in pm/V", "methods_and_checks": ["DFT, for one domain at 0 K, from structures that the learned potential PET-MAD proposed. Each functional has its own relaxations. This quantity wasn't checked against measurements in GaN."], "members": [{"member": "Ti", "r²SCAN+rVV10": 7.85, "r²SCAN": 7.33, "PBEsol": 8.39, "LDA": 8.71, "HSE06": 7.0}, {"member": "Zr", "r²SCAN+rVV10": 16.05, "r²SCAN": 13.68, "PBEsol": 15.89, "LDA": 20.04, "HSE06": 13.08}, {"member": "Hf", "r²SCAN+rVV10": 12.56, "r²SCAN": 11.13, "PBEsol": 12.51, "LDA": 13.57, "HSE06": 11.38}, {"member": "Si", "r²SCAN+rVV10": 4.9, "r²SCAN": 4.7, "PBEsol": 5.2, "LDA": 5.2, "HSE06": 4.72}, {"member": "Ge", "r²SCAN+rVV10": 4.65, "r²SCAN": 4.39, "PBEsol": 4.78, "LDA": 4.87, "HSE06": 4.29}, {"member": "Sn", "note": "Its own record lists a doubt. In r²SCAN+rVV10 and r²SCAN the wurtzite phase's gap is under 0.6 eV, where a functional's error in the gap can weigh heavily on the responses.", "r²SCAN+rVV10": 5.94, "r²SCAN": 5.63, "HSE06": 5.44}], "agreement": {"margin": 0.05, "all methods": {"on_each_member's_sign": {"agree": 6, "disagree": 0}, "on_each_pair's_order": {"agree": 15, "disagree": 0}}, "r²SCAN against r²SCAN+rVV10": {"on_each_member's_sign": {"agree": 6, "disagree": 0}, "on_each_pair's_order": {"agree": 15, "disagree": 0}, "mean_difference": -0.848, "mean_absolute_difference_as_percent_of_the_mean_size": 9.8, "mean_absolute_difference_in_changes_between_members_as_percent_of_their_mean_size": 17.8}, "HSE06 against r²SCAN+rVV10": {"on_each_member's_sign": {"agree": 6, "disagree": 0}, "on_each_pair's_order": {"agree": 15, "disagree": 0}, "mean_difference": -1.01, "mean_absolute_difference_as_percent_of_the_mean_size": 11.6, "mean_absolute_difference_in_changes_between_members_as_percent_of_their_mean_size": 20.5}, "PBEsol against r²SCAN+rVV10": {"on_each_member's_sign": {"agree": 5, "disagree": 0}, "on_each_pair's_order": {"agree": 10, "disagree": 0}, "mean_difference": 0.152, "mean_absolute_difference_as_percent_of_the_mean_size": 2.6, "mean_absolute_difference_in_changes_between_members_as_percent_of_their_mean_size": 5.7}, "LDA against r²SCAN+rVV10": {"on_each_member's_sign": {"agree": 5, "disagree": 0}, "on_each_pair's_order": {"agree": 10, "disagree": 0}, "mean_difference": 1.28, "mean_absolute_difference_as_percent_of_the_mean_size": 13.9, "mean_absolute_difference_in_changes_between_members_as_percent_of_their_mean_size": 27.1}}}, {"quantity": "the wurtzite phase's thickness coupling kt², in %", "methods_and_checks": ["DFT, for one domain at 0 K, from structures that the learned potential PET-MAD proposed. Each functional has its own relaxations. This quantity wasn't checked against measurements in GaN."], "members": [{"member": "Ti", "r²SCAN+rVV10": 8.7, "r²SCAN": 7.6, "PBEsol": 8.7, "LDA": 9.9, "HSE06": 7.4}, {"member": "Zr", "r²SCAN+rVV10": 21.5, "r²SCAN": 17.5, "PBEsol": 19.9, "LDA": 26.8, "HSE06": 17.1}, {"member": "Hf", "r²SCAN+rVV10": 17.0, "r²SCAN": 14.3, "PBEsol": 15.7, "LDA": 18.4, "HSE06": 15.1}, {"member": "Si", "r²SCAN+rVV10": 5.5, "r²SCAN": 5.0, "PBEsol": 5.5, "LDA": 6.0, "HSE06": 5.3}, {"member": "Ge", "r²SCAN+rVV10": 4.6, "r²SCAN": 4.1, "PBEsol": 4.3, "LDA": 4.9, "HSE06": 4.2}, {"member": "Sn", "note": "Its own record lists a doubt. In r²SCAN+rVV10 and r²SCAN the wurtzite phase's gap is under 0.6 eV, where a functional's error in the gap can weigh heavily on the responses.", "r²SCAN+rVV10": 6.1, "r²SCAN": 5.5, "HSE06": 5.7}], "agreement": {"margin": 0.15, "all methods": {"on_each_member's_sign": {"agree": 6, "disagree": 0}, "on_each_pair's_order": {"agree": 15, "disagree": 0}}, "r²SCAN against r²SCAN+rVV10": {"on_each_member's_sign": {"agree": 6, "disagree": 0}, "on_each_pair's_order": {"agree": 15, "disagree": 0}, "mean_difference": -1.57, "mean_absolute_difference_as_percent_of_the_mean_size": 14.8, "mean_absolute_difference_in_changes_between_members_as_percent_of_their_mean_size": 20.2}, "HSE06 against r²SCAN+rVV10": {"on_each_member's_sign": {"agree": 6, "disagree": 0}, "on_each_pair's_order": {"agree": 15, "disagree": 0}, "mean_difference": -1.43, "mean_absolute_difference_as_percent_of_the_mean_size": 13.6, "mean_absolute_difference_in_changes_between_members_as_percent_of_their_mean_size": 21.7}, "PBEsol against r²SCAN+rVV10": {"on_each_member's_sign": {"agree": 5, "disagree": 0}, "on_each_pair's_order": {"agree": 10, "disagree": 0}, "mean_difference": -0.64, "mean_absolute_difference_as_percent_of_the_mean_size": 5.6, "mean_absolute_difference_in_changes_between_members_as_percent_of_their_mean_size": 9.9}, "LDA against r²SCAN+rVV10": {"on_each_member's_sign": {"agree": 5, "disagree": 0}, "on_each_pair's_order": {"agree": 10, "disagree": 0}, "mean_difference": 1.74, "mean_absolute_difference_as_percent_of_the_mean_size": 15.2, "mean_absolute_difference_in_changes_between_members_as_percent_of_their_mean_size": 24.1}}}, {"quantity": "the wurtzite phase's C33, in GPa", "methods_and_checks": ["DFT, for one domain at 0 K, from structures that the learned potential PET-MAD proposed. Each functional has its own relaxations. Against measurements, the stiffness of stress-free cells in r²SCAN+rVV10 had errors of −2 to +5% (5 values) in GaN."], "members": [{"member": "Ti", "r²SCAN+rVV10": 193.0, "r²SCAN": 194.0, "PBEsol": 182.0, "LDA": 189.0, "HSE06": 199.0}, {"member": "Zr", "r²SCAN+rVV10": 143.0, "r²SCAN": 150.0, "PBEsol": 138.0, "LDA": 131.0, "HSE06": 154.0}, {"member": "Hf", "r²SCAN+rVV10": 159.0, "r²SCAN": 163.0, "PBEsol": 153.0, "LDA": 155.0, "HSE06": 163.0}, {"member": "Si", "r²SCAN+rVV10": 257.0, "r²SCAN": 255.0, "PBEsol": 242.0, "LDA": 257.0, "HSE06": 259.0}, {"member": "Ge", "r²SCAN+rVV10": 240.0, "r²SCAN": 238.0, "PBEsol": 227.0, "LDA": 241.0, "HSE06": 245.0}, {"member": "Sn", "note": "Its own record lists a doubt. In r²SCAN+rVV10 and r²SCAN the wurtzite phase's gap is under 0.6 eV, where a functional's error in the gap can weigh heavily on the responses.", "r²SCAN+rVV10": 213.0, "r²SCAN": 212.0, "HSE06": 218.0}], "agreement": {"margin": 1.5, "all methods": {"on_each_member's_sign": {"agree": 6, "disagree": 0}, "on_each_pair's_order": {"agree": 15, "disagree": 0}}, "r²SCAN against r²SCAN+rVV10": {"on_each_member's_sign": {"agree": 6, "disagree": 0}, "on_each_pair's_order": {"agree": 15, "disagree": 0}, "mean_difference": 1.17, "mean_absolute_difference_as_percent_of_the_mean_size": 1.4, "mean_absolute_difference_in_changes_between_members_as_percent_of_their_mean_size": 7.8}, "HSE06 against r²SCAN+rVV10": {"on_each_member's_sign": {"agree": 6, "disagree": 0}, "on_each_pair's_order": {"agree": 15, "disagree": 0}, "mean_difference": 5.5, "mean_absolute_difference_as_percent_of_the_mean_size": 2.7, "mean_absolute_difference_in_changes_between_members_as_percent_of_their_mean_size": 6.1}, "PBEsol against r²SCAN+rVV10": {"on_each_member's_sign": {"agree": 5, "disagree": 0}, "on_each_pair's_order": {"agree": 10, "disagree": 0}, "mean_difference": -10.0, "mean_absolute_difference_as_percent_of_the_mean_size": 5.0, "mean_absolute_difference_in_changes_between_members_as_percent_of_their_mean_size": 8.7}, "LDA against r²SCAN+rVV10": {"on_each_member's_sign": {"agree": 5, "disagree": 0}, "on_each_pair's_order": {"agree": 10, "disagree": 0}, "mean_difference": -3.8, "mean_absolute_difference_as_percent_of_the_mean_size": 2.1, "mean_absolute_difference_in_changes_between_members_as_percent_of_their_mean_size": 9.7}}}]}